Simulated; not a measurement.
{"formula": "Ag2InAl2", "space_group": "P4/mbm", "property": "relaxed structure and formation energy", "method": {"name": "r²SCAN", "program": "dft", "known_error": "On alloys and other crystals with few anions or none in our tests, it missed measured formation enthalpies by 0.05 eV per atom and volumes by 1.5% on average. Its competing phases and elements may have used any of our builds. Put on one zero, their energies agreed within 0.13 meV per atom in nine of ten, but about one magnetic run in fifty ended in another state."}, "notes": ["A learned potential took the relaxation's first steps, and DFT finished it. No distortion of lower symmetry was looked for, except any that an order of spins or orbitals brings, so the crystal may be unstable against one.", "The hull is built from a list of measured and predicted phases of these elements, in the same method. Most of those were relaxed by a learned potential and then loosely by DFT, which in a few left the potential's cell as it was.", "In our tests the cohesive energies of 22 transition metals missed by 0.4 eV per atom on average, and a compound carries its elements' errors in proportion.", "The states at the Fermi level are averaged over about 0.1 eV.", "The formation energy is relative to fcc Ag, tetragonal In and fcc Al.", "Our list of phases has no other structure of this formula, so none was compared."], "values": {"formation_energy_eV_per_atom": 0.065, "energy_above_hull_meV_per_atom": 111, "cohesive_energy_eV_per_atom": 3.0, "band_gap_eV": 0.0, "states_at_fermi_level_per_eV_per_atom": 0.28, "unenhanced_sommerfeld_coefficient_mJ_per_K2_per_mol_of_atoms": 0.66, "density_g_per_cm3": 6.76, "volume_Å3_per_atom": 18.89, "magnetic_order": "none", "dimensions_of_bonding": 3, "is_polar": false, "nearest_neighbours_Å": {"Ag–Al": 2.76, "In–In": 2.81}, "neighbours": {"Ag": "6 Al (2 at 2.76 and 4 at 2.83 Å), 2 Ag at 2.81 Å and 2 In at 3.03 Å", "In": "2 In at 2.81 Å and 4 Ag at 3.03 Å", "Al": "6 Ag (2 at 2.76 and 4 at 2.83 Å) and 3 Al (2 at 2.81 and 1 at 2.84 Å)"}, "shortest_distances_of_other_pairs_Å": {"In–Al": 3.54}, "lowest_mixture_of_other_formulas": [{"formula": "AgAl", "space_group": "Pmmn", "share_of_atoms": 0.6, "formation_energy_eV_per_atom": -0.043, "structure_is_from": "Alexandria"}, {"formula": "AgIn2", "space_group": "Fm-3m", "share_of_atoms": 0.3, "formation_energy_eV_per_atom": -0.066, "structure_is_by_analogy": true}, {"formula": "Al", "share_of_atoms": 0.1}], "energy_above_that_mixture_meV_per_atom": 111}, "structure": {"cell": {"a": 8.193, "c": 2.815}, "sites": [["Ag", "4g", 0.1728, 0.6728, 0], ["In", "2a", 0, 0, 0], ["Al", "4h", 0.3773, 0.8773, 0.5]], "relaxed_in": "r²SCAN", "before_relaxation": {"source": "a calculated one from the Alexandria database", "space_group": "P4/mbm", "cell": {"a": 8.293, "c": 2.826}, "sites": [["Ag", "4g", 0.1693, 0.6693, 0], ["In", "2a", 0, 0, 0], ["Al", "4h", 0.3741, 0.8741, 0.5]]}}, "notes_on_the_results": {"notes": ["The AgIn₂ in the mixture lies 19 meV per atom below a measured form, which is in space group I4/mcm (COD 1509415).", "No lower state came from starting with parallel spins."]}, "run_times": {"relaxation_and_ground_state": ["The learned potential PET-MAD, first guess at the structure, which DFT may not use (10 atoms): 10 s on 4 vCPUs (Intel Xeon).", "r²SCAN single point, 5 runs (10 atoms): from 10 s (162 k-points, light settings) to 19 s (450 k-points) on 4 vCPUs (Intel Xeon), summing to 72 s.", "r²SCAN relaxation, 2 runs (10 atoms): 10 s (450 k-points, 6 steps) and 14 s (224 k-points, 5 steps) on 16 vCPUs.", "r²SCAN single point with band energies (10 atoms, 224 k-points, bands at 141 k-points): 10 s on 16 vCPUs (Intel Xeon).", "Together these used 15 vCPU-minutes."]}}